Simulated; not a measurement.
{"formula": "LiDyP4O12", "space_group": "C2/c", "property": "surface energy and band edges", "of": {"face": "(2 0 -1)", "termination": "O, with O at 0.77 Å and P at 1.46 Å beneath it as cut"}, "method": {"name": "r²SCAN on a slab, with HSE06 for the band edges that are marked so", "program": "our DFT code", "known_error": "In our tests on ten faces, ionisation energies were on average 0.4 eV off in HSE06 and 0.8 in r²SCAN, and up to 1.1 and 1.7 too low (MgO), and seven faces' affinities 0.3 and 0.4 eV off on average, and up to 0.9 and 1.2; the surface energy is untested."}, "notes": ["The band edges are the crystal's own, and leave out the face's states in the gap.", "The cut isn't flat, but goes round some atoms.", "The cut breaks 7.0 Dy–O (2.28 to 2.51 Å) and 3.5 Li–O (1.98 Å) bonds per nm², for the two new faces together.", "The band edges leave out the 4f levels of Dy, which may really lie in the gap and set the ionisation energy or the affinity.", "The slab is bare and stoichiometric. A learned potential (PET-OMat) chose its cut and starting positions, from which r²SCAN relaxed it, with its middle held. A reconstruction may have been missed.", "The remaining notes are on the crystal's structure and ground state.", "Dy is calculated as trivalent, with its 4f electrons held in the core, so their moment and levels are left out. Its PAW file is pslibrary's, regenerated with an added f projector that was set by agreement with VASP.", "The gap in r²SCAN is usually too narrow, but the 4f levels that are left out, above all Pr's and Tb's, can really lie inside a wide gap, and make the real one narrower still."], "caution": "Some of these results are doubtful; see the notes after them.", "values": {"surface_energy_J_per_m2": 0.84, "ionisation_energy_eV": 10.23, "electron_affinity_eV": 3.31, "ionisation_energy_hse06_eV": 11.12, "electron_affinity_hse06_eV": 3.02, "gap_at_face_eV": 5.29, "filled_surface_states_above_valence_top_eV": 1.52, "empty_surface_states_below_conduction_bottom_eV": 0.11, "tensile_surface_stress_averaged_over_directions_N_per_m": 0.5, "outer_atoms_move_out_from_slab_middle_A": {"O": 0.13}}, "structure": {"cell": {"a": 16.247, "b": 7.015, "c": 9.567, "beta": 126.1}, "sites": [["Li", "4e", 0, 0.207, 0.25], ["Dy", "4e", 0, 0.7037, 0.25], ["P", "8f", 0.1372, 0.052, 0.1595], ["P", "8f", 0.1459, 0.3504, 0.597], ["O", "8f", 0.0647, 0.0028, 0.2025], ["O", "8f", 0.0698, 0.4167, 0.416], ["O", "8f", 0.1128, 0.2165, 0.0428], ["O", "8f", 0.128, 0.3842, 0.7303], ["O", "8f", 0.1563, 0.1257, 0.579], ["O", "8f", 0.2451, 0.0778, 0.3423]], "relaxed_in": "r²SCAN", "starting_structure": "a measured one from the Crystallography Open Database", "slab": {"atoms": 108, "thickness_A": 23.2, "surface_cell": {"a": 7.01, "b": 8.84, "gamma": 66.6}}}, "ground_state": {"method": "r²SCAN", "program": "our DFT code", "energy_above_hull_meV_per_atom": 0, "magnetic_order_without_4f_moments": "none"}, "notes_on_the_results": {"notes": ["The gap is wider than any in our tests, so the band edges may be off by more than in those."]}, "run_times": {"this_property": ["The learned potential PET-OMat, first guess at the structure, which DFT may not use (36 atoms): 9 s on 4 vCPUs (AMD EPYC).", "The learned potential PET-OMat, screening and relaxations of candidate slabs, 4 runs: from 3.0 min (at most 128 atoms, 1 face) to 17 min (at most 128 atoms, 12 faces) on 16 vCPUs (AMD EPYC), summing to 34 min.", "Our DFT code, r²SCAN relaxation in a fixed cell, 8 runs (cell with vacuum): from 39 s (72 atoms, 6 k-points, 7 steps) to 1.9 min (108 atoms, 6 k-points, 8 steps) on 16 vCPUs, summing to 9.9 min.", "Our DFT code, r²SCAN single point, 15 runs: from 10 s (72 atoms, 4 k-points, cell with vacuum) to 61 s (108 atoms, 9 k-points, cell with vacuum) on 16 vCPUs, summing to 6.5 min.", "Our DFT code, r²SCAN single point with band energies, 4 runs (108 atoms, 9 k-points, bands at 20 k-points, cell with vacuum): 83 s to 2.1 min each on 16 vCPUs (Intel Xeon), summing to 6.9 min.", "Our DFT code, r²SCAN single point with band energies, 2 runs (36 atoms, bands at 1 k-point): 23 s (3×3×3 k-mesh) and 26 s (16 k-points) on 4 vCPUs (Intel Xeon).", "Our DFT code, HSE06 single point with band energies (36 atoms, 16 k-points, bands at 1 k-point): 3.6 min on 16 vCPUs (Intel Xeon).", "Our DFT code, HSE06 single point, 4 runs (72 atoms, 4 k-points, cell with vacuum): 28 to 99 min each on 16 vCPUs (Intel Xeon), summing to 5.0 h.", "Together these used 97 vCPU-hours.", "These runs were for 4 cuts of its faces together."]}}